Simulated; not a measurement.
{"formula": "V2MoO6", "space_group": "P4_2/mnm", "property": "Bader charges", "method": {"name": "r²SCAN+U (U = 1 eV on V and 2.7 eV on Mo), with Bader's analysis of the density", "program": "our DFT code", "known_error": "In our tests on over 100 crystals, our DFT code's and VASP's mean charges of an element differed by 0.01 e in the median, and by about 0.3 e at most, in perchlorates, where our DFT code's match a calculation with all the electrons."}, "notes": ["A Bader charge is not an oxidation state: in a salt it's usually smaller, and in an alloy it also counts how the atoms share the space.", "Our own script averages the atoms' charges, and gives any maximum of the density on a bond between two like atoms of a non-metal or metalloid to those atoms.", "Electrons between the atoms, as in an electride, count as an atom's unless the density has a maximum there.", "The remaining notes are on the crystal's structure and ground state.", "r²SCAN+U can choose the wrong magnetic order, or give one to a crystal that really has none.", "A U can give moments to a compound with one d electron that really has none, as it does the metal SrVO₃, and VO₂, whose ions really pair."], "caution": "The crystal's structure or ground state is in some doubt; see the notes after the results.", "values": {"mean_charges_e": {"V": 2.17, "Mo": 2.58, "O": -1.15}, "mean_basin_volumes_Å3": {"V": 7.2, "Mo": 9.7, "O": 11.6}}, "structure": {"cell": {"a": 4.527, "c": 9.125}, "sites": [["V", "4e", 0, 0, 0.334], ["Mo", "2a", 0, 0, 0], ["O", "4f", 0.304, 0.304, 0], ["O", "8j", 0.2991, 0.2991, 0.3311]], "relaxed_in": "r²SCAN+U (U = 1 eV on V and 2.7 eV on Mo)", "starting_structure": "a guess, made by putting other elements into another crystal's structure, and relaxing or resizing it with learned potentials"}, "ground_state": {"method": "r²SCAN+U", "program": "our DFT code", "energy_above_hull_meV_per_atom": 11, "magnetic_order": "ferromagnetic"}, "notes_on_the_results": {"notes": ["The remaining notes are on the crystal's structure and ground state.", "The gap depends on the magnetic order: on the k-points of the final runs in r²SCAN+U, an order with opposed spins at +13.8 meV per V or Mo atom has a gap of about 0.3 eV, where the given order has none.", "The crystal comes out as a metal with its U, which suits insulators: a U favours moments, and an order of charges or orbitals that would open a gap can be missed."]}, "run_times": {"this_property": ["Our DFT code, r²SCAN+U single point with Bader charges (18 atoms, 486 k-points, spin-polarised): 50 s on 16 vCPUs (AMD EPYC)."]}}